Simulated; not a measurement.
{"material": "amorphous SiO₂/largely crystalline HfO₂ with an oxide layer of 75% Ge and 25% Y", "family": "dipole layers between amorphous silica and largely crystalline hafnia", "design": {"dopant": "Ge", "codopant": "Y", "share": 25}, "added_cations_1e14_per_cm2": {"Ge": 5.44, "Y": 1.81}, "method": "Learned potentials made this structure. NEP89 quenched the two films, and PET-MAD relaxed them, and then, with every mass set to 25 u, melted the middle of the stack at 5000 K, held it at 3200 K for 4.5 ps, cooled it to 1400 K in 9 ps and then to 100 K, and relaxed it. r²SCAN at 500 eV (PAW, Γ point, dipole correction) then relaxed it for up to 12 steps, towards 0.12 eV/Å. Atoms tagged 0 stayed where the potentials put them, and those tagged 2 moved as one body. The undoped stacks' and crystalline oxides' values were calculated beforehand in the DFT code, with the same PAW files. A threshold shift is the vacuum step of a blank, which is the same stack with a layer of HfO₂, less this stack's.", "check_against_measurements": "This method missed its check: for six elements, differences between mean shifts were 0.32 V off, where 0.25 was allowed and predicting no change gives 0.44. That supports a large change's direction, and not its size. The other quantities are unchecked. No measured shift was compared for Ge. Measured with Y alone, in other stacks: −0.14 V for 0.1 nm of its oxide, and −0.22 V for 0.7 nm (Zheng et al., IEEE Transactions on Electron Devices, 2022).", "limits": "There is no silicon channel, gate metal or fixed charge, and the layer was put at the interface by hand. The potentials have no explicit long-range electrostatics. PET-MAD's energies favour large dipoles more than r²SCAN's do, so it probably exaggerates differences between layers. The slab's free faces can set its gap. The melt's height is fixed by an assumed volume for each oxide, which the added thickness mostly repeats.", "note": "This is one small glass. Its step scatters from glass to glass by 0.6 to 1.2 V, depending on the layer, so only the mean of many is a prediction. A state's shares are as the DFT code divides it among the atoms, and another division would give other shares.", "zero_of_the_shifts": "The blank only adds HfO₂ to HfO₂, which should shift nothing, yet its vacuum step lies 0.26 ± 0.05 V from that of the stack with no layer, for an unknown cause. So the zero of these shifts is unsure by about that much, and those from the blank were mostly more negative than the measured ones. This layer's mean shift is negative from the blank and positive from the stack with no layer, so the calculation doesn't show which way it moves a threshold.", "threshold_shift_of_all_cells_V": {"mean": -0.084, "standard_error": 0.071, "cells": 126, "mean_from_the_stack_with_no_layer": 0.177}, "r2SCAN": {"vacuum_step_hafnia_less_silica_eV": -1.499, "slab_gap_eV": 4.131, "highest_filled_state_shares": {"Si": 0.0, "O": 0.95, "Hf": 0.05, "Ge": 0.0, "Y": 0.0}, "lowest_empty_state_shares": {"Si": 0.02, "O": 0.55, "Hf": 0.24, "Ge": 0.18, "Y": 0.01}, "threshold_shift_V": -0.285, "largest_force_left_eV_per_angstrom": 0.098, "dopants": {"Ge": {"effective_coordination_number": 4.14, "oxygen_bond_angstrom": 1.763, "share_of_its_oxygens_on_Si": 0.48, "share_of_its_oxygens_on_Hf": 0.43}, "Y": {"effective_coordination_number": 4.91, "oxygen_bond_angstrom": 2.25, "share_of_its_oxygens_on_Si": 0.4, "share_of_its_oxygens_on_Hf": 0.6}}, "Si_O_Si_bridges": 40, "oxygens_on_one_Si": 16, "O_O_bonds": 0}, "structure_from_the_learned_potentials": {"cell_angstrom": [10.5, 10.5, 29.0], "elements": "Si Si Si O O Si O Si O O O O O Si O Si O Si O O O Si O O Si O O O O O Si Si Si O Si Si O Si O O O O Si O Si O O O O O Si Si O O O Si Si O O O Si O O Si O O O O O O O O O O Hf O Hf Hf Hf O O Hf O O O O O O Hf Hf O Hf Hf O O Hf Hf O O Hf Hf Hf O O O Hf O Hf O Hf Hf O O O O O Hf O O Hf O O O O O O O O O O Hf O O O O O Hf O O Hf O O O Hf O O O Ge O O O Y O O Ge O Y Ge Ge Ge Ge O O O O O O", "tags": "01111111100001010101110111110010001100111110011111000000000100001001011121112222112112211221212212122121211122121112112211112121121122212122222111111111111111111111111", "positions_angstrom": [[6.223, 4.49, 6.486], [6.164, 4.2, 9.611], [8.418, 2.382, 9.818], [2.031, 3.486, 10.572], [8.227, 9.285, 12.842], [1.572, 5.043, 10.748], [0.65, 5.173, 9.401], [9.831, 9.428, 12.855], [0.984, 5.472, 12.174], [4.187, 0.811, 5.835], [7.568, 8.087, 5.937], [6.368, 3.982, 8.013], [7.666, 4.291, 5.738], [4.525, 7.803, 13.924], [9.73, 7.758, 7.418], [4.857, 2.111, 11.402], [4.166, 2.169, 8.029], [0.781, 1.313, 14.148], [9.373, 4.705, 7.672], [7.87, 0.96, 10.454], [7.578, 6.759, 13.278], [3.355, 7.378, 11.127], [4.89, 8.663, 6.29], [3.566, 7.103, 12.761], [7.135, 8.147, 12.538], [6.027, 5.758, 9.918], [8.107, 7.862, 16.571], [7.137, 7.926, 10.935], [3.679, 10.112, 8.129], [10.27, 10.38, 7.145], [7.654, 0.367, 8.896], [9.988, 9.17, 8.159], [6.169, 7.696, 6.746], [6.127, 0.39, 8.31], [6.081, 7.355, 9.851], [2.97, 4.963, 16.65], [9.416, 6.224, 5.388], [9.2, 7.764, 5.883], [9.882, 3.009, 9.951], [4.659, 3.078, 19.268], [4.652, 7.907, 10.355], [10.415, 9.435, 11.342], [1.241, 9.582, 10.37], [8.571, 9.499, 8.836], [10.389, 3.931, 8.684], [5.331, 6.773, 14.889], [8.305, 1.756, 8.28], [7.509, 3.62, 10.276], [2.301, 8.592, 11.06], [10.148, 0.228, 13.775], [9.216, 4.729, 6.042], [3.746, 9.859, 6.508], [6.428, 7.874, 8.369], [5.076, 3.48, 5.88], [2.205, 9.547, 5.968], [0.645, 10.102, 5.812], [0.906, 2.618, 6.143], [0.977, 9.071, 8.779], [0.717, 1.18, 5.34], [5.003, 3.41, 10.426], [3.995, 2.358, 6.409], [5.842, 6.102, 6.447], [2.51, 2.918, 6.017], [4.596, 0.791, 8.791], [4.638, 0.85, 10.384], [0.59, 2.769, 7.763], [10.373, 3.712, 5.466], [1.679, 0.649, 10.496], [10.183, 8.895, 5.117], [7.99, 8.368, 19.854], [6.07, 1.872, 12.433], [3.412, 8.65, 14.752], [9.737, 4.59, 22.061], [6.054, 2.035, 15.395], [9.94, 8.605, 15.976], [6.165, 0.661, 18.135], [0.988, 0.455, 22.354], [6.237, 8.363, 23.451], [2.733, 3.116, 23.453], [6.237, 9.837, 22.062], [0.224, 6.864, 15.988], [9.703, 2.058, 19.755], [6.236, 1.864, 21.868], [4.044, 0.563, 20.075], [2.375, 1.595, 17.9], [4.485, 1.82, 23.826], [0.987, 1.825, 23.826], [6.863, 3.22, 17.693], [6.212, 7.256, 19.784], [9.737, 3.118, 23.453], [2.738, 9.84, 22.067], [9.761, 7.474, 19.811], [6.234, 3.115, 23.453], [9.397, 6.057, 18.271], [0.987, 7.073, 23.827], [9.74, 8.367, 23.455], [4.598, 9.839, 18.572], [2.737, 1.867, 21.868], [10.376, 1.035, 17.995], [4.487, 0.453, 22.353], [4.484, 5.701, 22.346], [6.538, 4.133, 19.496], [6.24, 7.113, 21.864], [6.033, 4.359, 13.633], [7.983, 1.82, 23.824], [7.809, 9.844, 18.254], [5.674, 8.626, 13.109], [2.911, 2.232, 19.828], [7.988, 7.07, 23.82], [0.986, 5.706, 22.35], [2.844, 7.248, 19.72], [0.983, 4.267, 23.88], [9.888, 3.346, 17.725], [2.556, 5.845, 18.053], [1.118, 3.351, 19.619], [4.485, 4.261, 23.874], [0.624, 4.912, 18.422], [9.93, 8.864, 18.169], [9.743, 1.869, 21.869], [2.738, 8.365, 23.453], [8.508, 10.435, 16.472], [1.241, 9.702, 16.401], [0.898, 5.984, 20.134], [1.072, 0.747, 20.23], [7.985, 4.262, 23.875], [7.689, 5.796, 20.324], [9.739, 9.84, 22.066], [8.457, 0.496, 19.846], [1.058, 8.448, 20.039], [6.236, 4.587, 22.061], [1.116, 9.938, 18.628], [6.133, 8.616, 18.199], [4.488, 7.068, 23.82], [2.736, 7.116, 21.866], [9.748, 7.119, 21.867], [4.487, 8.383, 20.091], [7.986, 5.702, 22.348], [2.821, 8.816, 18.286], [2.734, 4.589, 22.064], [7.987, 0.451, 22.353], [4.489, 9.51, 23.878], [7.985, 9.512, 23.879], [0.989, 9.515, 23.883], [5.185, 2.288, 17.181], [8.168, 3.242, 20.018], [4.607, 5.858, 20.188], [6.546, 5.883, 18.166], [1.951, 2.065, 11.521], [1.605, 3.978, 16.805], [8.311, 2.63, 14.169], [0.252, 2.049, 15.508], [1.312, 6.511, 14.034], [10.44, 8.294, 13.856], [0.864, 2.281, 12.864], [6.633, 2.709, 13.847], [2.815, 5.761, 15.304], [8.387, 2.123, 16.235], [7.95, 6.243, 17.159], [0.873, 2.311, 17.166], [6.689, 5.759, 14.411], [2.816, 10.05, 15.642], [4.218, 3.982, 16.72], [2.264, 0.703, 14.434], [2.866, 6.011, 10.459], [3.517, 2.097, 12.294], [4.104, 0.154, 16.645], [7.749, 5.232, 15.728]]}, "structure_after_r2SCAN": {"cell_angstrom": [10.5, 10.5, 29.0], "elements": "Si Si Si O O Si O Si O O O O O Si O Si O Si O O O Si O O Si O O O O O Si Si Si O Si Si O Si O O O O Si O Si O O O O O Si Si O O O Si Si O O O Si O O Si O O O O O O O O O O Hf O Hf Hf Hf O O Hf O O O O O O Hf Hf O Hf Hf O O Hf Hf O O Hf Hf Hf O O O Hf O Hf O Hf Hf O O O O O Hf O O Hf O O O O O O O O O O Hf O O O O O Hf O O Hf O O O Hf O O O Ge O O O Y O O Ge O Y Ge Ge Ge Ge O O O O O O", "tags": "01111111100001010101110111110010001100111110011111000000000100001001011121112222112112211221212212122121211122121112112211112121121122212122222111111111111111111111111", "positions_angstrom": [[6.223, 4.49, 6.486], [6.184, 4.207, 9.606], [8.431, 2.381, 9.812], [2.076, 3.472, 10.446], [8.205, 9.25, 12.821], [1.629, 5.034, 10.642], [0.658, 5.186, 9.345], [9.808, 9.37, 12.738], [1.054, 5.442, 12.068], [4.187, 0.811, 5.835], [7.568, 8.087, 5.937], [6.368, 3.982, 8.013], [7.666, 4.291, 5.738], [4.524, 7.668, 13.831], [9.73, 7.758, 7.418], [4.86, 2.098, 11.364], [4.166, 2.169, 8.029], [0.804, 1.242, 13.975], [9.373, 4.705, 7.672], [7.888, 0.958, 10.443], [7.573, 6.712, 13.194], [3.357, 7.356, 11.036], [4.89, 8.663, 6.29], [3.631, 6.977, 12.626], [7.117, 8.118, 12.506], [6.013, 5.759, 9.934], [8.096, 7.677, 16.456], [7.124, 7.934, 10.905], [3.679, 10.112, 8.129], [10.27, 10.38, 7.145], [7.66, 0.371, 8.891], [9.988, 9.17, 8.159], [6.169, 7.696, 6.746], [6.127, 0.39, 8.31], [6.07, 7.354, 9.835], [2.979, 4.718, 16.452], [9.416, 6.224, 5.388], [9.2, 7.764, 5.883], [9.898, 3.008, 9.952], [4.626, 2.811, 19.036], [4.642, 7.942, 10.29], [10.369, 9.344, 11.225], [1.244, 9.558, 10.354], [8.571, 9.499, 8.836], [10.389, 3.931, 8.684], [5.319, 6.623, 14.784], [8.305, 1.763, 8.271], [7.533, 3.631, 10.265], [2.289, 8.561, 11.066], [10.155, 0.219, 13.534], [9.216, 4.729, 6.042], [3.746, 9.859, 6.508], [6.428, 7.874, 8.369], [5.076, 3.48, 5.88], [2.205, 9.547, 5.968], [0.645, 10.102, 5.812], [0.906, 2.618, 6.143], [0.977, 9.071, 8.779], [0.717, 1.18, 5.34], [5.028, 3.386, 10.388], [3.995, 2.358, 6.409], [5.842, 6.102, 6.447], [2.51, 2.918, 6.017], [4.596, 0.791, 8.791], [4.586, 0.828, 10.377], [0.59, 2.769, 7.763], [10.373, 3.712, 5.466], [1.673, 0.622, 10.513], [10.183, 8.895, 5.117], [7.977, 8.092, 19.618], [6.094, 1.768, 12.327], [3.328, 8.443, 14.625], [9.709, 4.307, 21.83], [6.116, 1.848, 15.195], [9.91, 8.453, 15.814], [6.157, 0.401, 17.91], [0.96, 0.172, 22.123], [6.209, 8.08, 23.22], [2.705, 2.834, 23.222], [6.209, 9.554, 21.831], [0.22, 6.716, 15.83], [9.648, 1.817, 19.563], [6.208, 1.582, 21.638], [3.997, 0.299, 19.836], [2.322, 1.309, 17.715], [4.457, 1.537, 23.595], [0.959, 1.542, 23.595], [6.87, 2.974, 17.495], [6.192, 6.997, 19.561], [9.709, 2.836, 23.223], [2.71, 9.557, 21.837], [9.787, 7.277, 19.606], [6.206, 2.833, 23.222], [9.399, 5.851, 18.087], [0.959, 6.79, 23.596], [9.712, 8.085, 23.224], [4.581, 9.592, 18.342], [2.709, 1.584, 21.637], [10.317, 0.828, 17.803], [4.458, 0.17, 22.122], [4.456, 5.419, 22.116], [6.503, 3.876, 19.288], [6.212, 6.831, 21.633], [6.08, 4.25, 13.46], [7.955, 1.538, 23.594], [7.785, 9.574, 18.034], [5.661, 8.574, 13.098], [2.881, 1.984, 19.619], [7.96, 6.787, 23.589], [0.958, 5.424, 22.12], [2.83, 7.016, 19.489], [0.955, 3.984, 23.649], [9.862, 3.164, 17.534], [2.564, 5.609, 17.844], [1.106, 3.112, 19.391], [4.457, 3.978, 23.644], [0.618, 4.698, 18.206], [9.934, 8.685, 17.997], [9.715, 1.586, 21.639], [2.71, 8.083, 23.222], [8.506, 10.193, 16.25], [1.21, 9.562, 16.202], [0.884, 5.757, 19.911], [1.038, 0.509, 20.024], [7.957, 3.98, 23.645], [7.641, 5.516, 20.1], [9.711, 9.557, 21.836], [8.424, 0.237, 19.636], [1.087, 8.234, 19.832], [6.208, 4.304, 21.83], [1.124, 9.741, 18.417], [6.101, 8.362, 17.988], [4.46, 6.785, 23.589], [2.708, 6.834, 21.636], [9.719, 6.836, 21.636], [4.462, 8.133, 19.866], [7.958, 5.419, 22.118], [2.807, 8.581, 18.033], [2.706, 4.306, 21.834], [7.958, 0.169, 22.122], [4.461, 9.227, 23.647], [7.957, 9.229, 23.648], [0.961, 9.232, 23.652], [5.203, 2.043, 16.959], [8.112, 2.974, 19.854], [4.593, 5.588, 19.962], [6.527, 5.643, 17.943], [1.983, 2.088, 11.452], [1.62, 3.737, 16.626], [8.384, 2.542, 14.019], [0.258, 1.866, 15.368], [1.363, 6.456, 13.919], [10.433, 8.245, 13.734], [0.907, 2.327, 12.793], [6.71, 2.614, 13.702], [2.814, 5.531, 15.12], [8.416, 1.898, 16.054], [7.957, 6.036, 16.993], [0.845, 2.107, 17.023], [6.694, 5.647, 14.27], [2.775, 9.905, 15.445], [4.216, 3.724, 16.506], [2.264, 0.552, 14.219], [2.895, 6.015, 10.299], [3.53, 2.16, 12.262], [4.096, -0.024, 16.425], [7.786, 5.075, 15.534]]}, "run_times": ["melt and quench of 2 cells with the learned potential PET-MAD, 64 runs (167 atoms): 2,322 to 6,673 s each on 4 vCPUs (AMD EPYC, Intel Xeon).", "r²SCAN relaxation, 127 runs (167 atoms): 107 to 737 s each on 16 vCPUs (AMD EPYC, Intel Xeon).", "HSE06 single point, 4 runs (167 atoms): 471 to 529 s each on 16 vCPUs (AMD EPYC)."]}